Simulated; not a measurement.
{"formula": "CsRb2LuTe3", "space_group": "C2/m", "property": "Bader charges", "method": {"name": "r²SCAN+rVV10, with Bader's analysis of the density", "program": "our DFT code", "known_error": "In our tests on over 100 crystals, our DFT code's and VASP's mean charges of an element differed by 0.01 e in the median, and by about 0.3 e at most, in perchlorates, where our DFT code's match a calculation with all the electrons."}, "notes": ["A Bader charge is not an oxidation state: in a salt it's usually smaller, and in an alloy it also counts how the atoms share the space.", "Our own script averages the atoms' charges, and gives any maximum of the density on a bond between two like atoms of a non-metal or metalloid to those atoms.", "The values leave out spin–orbit coupling.", "The remaining notes are on the crystal's structure and ground state.", "The gap in r²SCAN+rVV10 is typically 20 to 30% too narrow, by our tests.", "With spin–orbit coupling a gap in r²SCAN+rVV10 is usually too narrow, so it needn't be nearer the real one than the gap without."], "values": {"mean_charges_e": {"Cs": 0.77, "Rb": 0.8, "Lu": 1.72, "Te": -1.36}, "mean_basin_volumes_Å3": {"Cs": 42.6, "Rb": 32.5, "Lu": 18.7, "Te": 64.5}}, "structure": {"cell": {"a": 9.901, "b": 15.495, "c": 9.012, "beta": 100.63}, "sites": [["Cs", "4g", 0, 0.1742, 0], ["Rb", "4h", 0, 0.2443, 0.5], ["Rb", "4i", 0.3899, 0, 0.1313], ["Lu", "4i", 0.1758, 0, 0.6403], ["Te", "4i", 0.1068, 0, 0.3129], ["Te", "8j", 0.1904, 0.3505, 0.2282]], "relaxed_in": "r²SCAN+rVV10", "starting_structure": "a calculated one, made by putting other elements into a structure from the Materials Project or the Crystallography Open Database and relaxing it with the learned potential PET-OMat"}, "ground_state": {"method": "r²SCAN+rVV10", "program": "our DFT code", "energy_above_hull_meV_per_atom": 66, "magnetic_order": "none"}, "notes_on_the_results": {"notes": ["The basins leave out 6% of the cell, where the density is under 0.001 electrons per bohr³."]}, "run_times": {"this_property": ["Our DFT code, r²SCAN+rVV10 single point with Bader charges (14 atoms, 60 k-points): 31 s on 16 vCPUs (Intel Xeon)."]}}